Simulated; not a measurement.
{"what": "The passage of one W atom through graphene with no defect.", "series": ["Metals through graphene with no defect (the metal changes)", "W through graphene with no defect, under biaxial tension (the strain changes)", "W through openings in graphene (the opening changes)", "W through sheets with no defect (the sheet changes)"], "method": "Plane-wave PAW DFT in our DFT code, with a smooth cutoff about 390 eV, Gaussian smearing of 0.05 eV, a dipole correction and a search for lower electronic states at each minimum and top. Structures, and every value that names no other method, are from r²SCAN+rVV10 on a shifted 2×2 k-mesh, at its own lattice constant. The values of HSE06+rVV10, rev-vdW-DF2, RPBE are single points at those structures, and not their own minima or saddles. HSE06's rVV10 has our DFT code's own fitted damping. RPBE has no dispersion. Each value under energies includes the change that r²SCAN+rVV10 gave on a shifted 4×4 k-mesh. The periodic cell is neutral, with one guest, and the sheet free-standing, with no substrate, metal film or field. Energies are static, with no zero-point or thermal terms, and with collinear spin and no spin–orbit coupling.", "search": "The learned potential PET-MAD-S 1.6 proposed the structures: it dropped the atom on up to ten spots of each face (or of one, where they're alike) and put it at 16 random places in the sheet, all within 2.3 Å of the cell's middle, and relaxed 4 ways through, of which 1 had its minima relaxed in DFT. The minima and tops given here were then relaxed in r²SCAN+rVV10, with every atom free and the cell fixed, the tops by a climbing elastic band. The atom was also dropped on any of the usual sites that those lacked in r²SCAN+rVV10 itself. The path is the lowest over all those hops, which may be joined through copies by symmetry. Hops that looked far lower than the highest weren't climbed. No path was tried on which the atom stays behind in place of one of the sheet's, so a lower route may exist. The landings and the path were chosen on the coarser k-mesh. In choosing the deepest minimum, one more within 0.15 eV of the lowest was also compared on the finer one.", "lab_check": "The barriers are unchecked, as we found no measured one for a metal's passage through a known opening. Against related measurements, mostly on supported sheets or bulk crystals, r²SCAN+rVV10 missed two of our marks. Taking a top under the free atom's energy plus 0.3 eV as passable, it gave 4 of 5 reported outcomes (3 of them inferred with DFT's help), but not the only one that was blocked, Au at bilayer silica. For K on graphene it gave a binding 46% (0.46 eV) stronger, and a height just over 7% lower, than those on graphite, against marks of 25% and 7%. It met our marks on 6 bond lengths in graphene's holes (1.2% off on average; 4 are EXAFS fits of N-doped carbon powders) and on adatoms' sites and magnetism (5 of 6 right, but not Co's site).", "known_errors": "The search can miss a lower path or minimum. A second one, with other random starts and twice the effort, moved 5 of 58 random cases' barriers by over 0.1 eV: one down by 0.4 eV (53%), and four up by 8 to 14%. Another learned potential led DFT to a barrier over 0.1 eV lower in 2 of 27 (by 4 to 5%), and to such a deeper minimum in 1 of 28 (by 7% of its binding). Cells about twice as large moved 10 barriers by 0.05 eV on average (1.5% of their mean, but 45% of the smallest), and their binding energies by up to 7%, though the cases that depend most on the k-mesh weren't among them. In 4 cases VASP, on the same structures, differed by up to 0.02 eV in the barrier (at most 8%) and up to 0.13 eV in the binding energy (29% of that one).", "definitions": "A minimum counts if the guest has pulled none of the sheet's atoms from its place, or else only where no other was found. A landing is the lowest such one that an atom dropped from that side relaxed into, which can lie within the sheet, or at which the proposed paths stopped at over 0.5 Å from the middle on that side, if the way from there has the same top. A barrier is the path's top over that landing, so it leaves out the energy to get away again afterwards. The binding energy is the free atom's and the empty sheet's, less that of the deepest minimum that counts, which needn't lie on the path. A height is over the sheet's middle plane, as that lies about the atom. The solid metal is bcc W.", "empty_sheet": {"cell": "C72", "unstrained_lattice_constant_A": 2.455, "faces_are_alike": true, "widest_straight_channel_radius_to_the_nuclei_A": 1.42, "buckling_A": 0.02, "cell_moment_muB": {"r²SCAN+rVV10": 0.0, "HSE06+rVV10": 0.0, "rev-vdW-DF2": 0.0, "RPBE": 0.0}, "work_function_of_the_upper_face_eV": 4.26}, "free_atom_moment_muB": {"r²SCAN+rVV10": 6.0, "HSE06+rVV10": 6.0, "rev-vdW-DF2": 6.0, "RPBE": 6.0}, "outcome": "In r²SCAN+rVV10 the cell's moment is 6 μB at the upper landing and 0 at the top, so the barrier assumes that the spin changes freely on the way.", "energies": {"barrier_from_above_eV": {"r²SCAN+rVV10": 5.72, "HSE06+rVV10": 6.17, "rev-vdW-DF2": 5.02, "RPBE": 5.22}, "binding_energy_eV": {"r²SCAN+rVV10": 0.59, "HSE06+rVV10": 0.55, "rev-vdW-DF2": 0.68, "RPBE": 0.05}, "top_over_the_free_atom_eV": {"r²SCAN+rVV10": 5.13, "HSE06+rVV10": 5.62, "rev-vdW-DF2": 4.34, "RPBE": 5.16}, "deepest_minimum_over_the_solid_metal_eV": {"r²SCAN+rVV10": 7.77}, "top_over_the_solid_metal_eV": {"r²SCAN+rVV10": 13.49}}, "agreement": {"barrier_from_above": "The 4 functionals span 1.15 eV (20% of r²SCAN+rVV10's value), and agree on the sign.", "binding_energy": "The 4 functionals span 0.63 eV (107% of r²SCAN+rVV10's value), and agree on the sign.", "top_over_the_free_atom": "The 4 functionals span 1.28 eV (25% of r²SCAN+rVV10's value), and agree on the sign."}, "rates": {"about": "log₁₀ of the passages a second of an atom at the upper landing, by Arrhenius's law with an assumed, and not calculated, attempt frequency of 10¹³ per second. It leaves out getting away on the far side, and the atom's leaving by easier ways.", "at_100_C": {"r²SCAN+rVV10": -64.3, "HSE06+rVV10": -70.3, "rev-vdW-DF2": -54.8, "RPBE": -57.5, "spread_in_decades": 15.5}, "at_400_C": {"r²SCAN+rVV10": -29.8, "HSE06+rVV10": -33.2, "rev-vdW-DF2": -24.6, "RPBE": -26.1, "spread_in_decades": 8.6}}, "landing_from_above": {"height_A": 2.35, "nearest_neighbours_A": {"C": [2.41, 2.42]}, "guest_hirshfeld_moment_muB": 5.07, "guest_bader_charge_e": 0.35, "largest_move_of_a_sheet_atom_A": 0.09, "cell_moment_muB": {"r²SCAN+rVV10": 6.0, "HSE06+rVV10": 6.0, "rev-vdW-DF2": 6.0, "RPBE": 6.0}, "work_function_of_the_upper_face_eV": 4.15}, "top_of_the_path": {"height_A": -0.49, "nearest_neighbours_A": {"C": [1.92, 1.96, 1.96, 2.05, 2.26, 2.41, 2.43, 2.45]}, "guest_hirshfeld_moment_muB": 0.75, "guest_bader_charge_e": 1.68, "sheet_bonds_opened": ["C–C from 1.42 to 3.12 Å", "C–C from 1.42 to 2.89 Å"], "largest_move_of_a_sheet_atom_A": 1.69, "cell_moment_muB": {"r²SCAN+rVV10": 0.0, "HSE06+rVV10": 0.0, "rev-vdW-DF2": 0.0, "RPBE": 0.0}, "work_function_of_the_upper_face_eV": 4.44, "energy_of_bending_the_sheet_alone_eV": 13.49}, "path": {"about": "From above to below, in r²SCAN+rVV10, without the finer mesh. Energies count from the landing from above, and the images' include the smearing's entropy.", "steps": [{"minimum_eV": 0.0, "height_A": 2.35, "nearest_neighbours_A": {"C": [2.41, 2.42]}}, {"hop": "not climbed, as it looked far lower than the highest"}, {"minimum_eV": 0.08, "height_A": 2.2, "nearest_neighbours_A": {"C": [2.62, 2.62, 2.62, 2.62, 2.62, 2.62]}}, {"hop": "climbed", "top_eV": 4.03, "images_height_A": [2.2, 1.91, 1.96, 1.58, 1.31], "images_eV": [0.08, 0.35, 0.84, 4.03, 3.01], "images_cell_moment_muB": [6.0, 4.0, 4.0, 0.0, 0.0]}, {"minimum_eV": 3.01, "height_A": 1.31, "nearest_neighbours_A": {"C": [1.94, 1.94, 1.96, 1.96, 2.35, 2.35]}}, {"hop": "climbed", "top_eV": 4.84, "images_height_A": [1.31, 1.24, 0.65, 0.18, 0.16, 0.29, 0.16], "images_eV": [3.01, 3.1, 4.86, 3.17, 2.99, 3.98, 2.9], "images_cell_moment_muB": [0, 0, 0, 0, 0, 0, 0], "its_dips_relaxed": [{"minimum_eV": 2.9, "height_A": 0.16, "nearest_neighbours_A": {"C": [1.98, 2.0, 2.05, 2.11, 2.12, 2.25, 2.47, 2.5]}}]}, {"minimum_eV": 2.9, "height_A": 0.16, "nearest_neighbours_A": {"C": [1.98, 2.0, 2.05, 2.11, 2.12, 2.25, 2.47, 2.5]}}, {"hop": "climbed", "top_eV": 5.75, "images_height_A": [0.16, 0.34, -0.02, -0.49, -1.29, -1.39, -2.27, -1.86, -2.35], "images_eV": [2.9, 4.46, 3.01, 5.75, 4.2, 4.19, 0.08, 0.28, 0.0], "images_cell_moment_muB": [0.0, 0.0, 0.0, 0.0, 2.0, 2.0, 6.0, 4.0, 6.0], "its_dips_relaxed": [{"minimum_eV": 2.9, "height_A": 0.16, "nearest_neighbours_A": {"C": [1.98, 2.0, 2.05, 2.11, 2.12, 2.25, 2.47, 2.5]}}, {"minimum_eV": 0.0, "height_A": -2.35, "nearest_neighbours_A": {"C": [2.42, 2.42]}}]}, {"minimum_eV": 0.0, "height_A": -2.35, "nearest_neighbours_A": {"C": [2.41, 2.42]}}]}, "structures": {"about": "Cartesian positions in Å, from r²SCAN+rVV10, of the guest and of 24 of the sheet's atoms about its way.", "cell": [[14.728, 0.0, 0.0], [-7.364, 12.755, 0.0], [0.0, 0.0, 14.0]], "empty": ["C 0.00 1.42 0.00", "C 1.23 0.71 0.01", "C -1.23 3.54 0.00", "C 0.00 2.83 0.00", "C 2.45 -2.83 0.00", "C 1.23 -0.71 0.01", "C 2.45 -1.42 0.01", "C 2.45 1.42 0.01", "C 3.68 0.71 0.01", "C 3.68 -0.71 0.01", "C -3.68 -3.54 0.00", "C -3.68 0.71 0.00", "C -1.23 -4.96 0.00", "C -2.45 -2.83 0.00", "C -1.23 -3.54 0.00", "C -3.68 -0.71 0.00", "C -2.45 -1.42 0.00", "C -2.45 1.42 0.00", "C -1.23 0.71 0.00", "C -2.45 2.83 -0.01", "C 0.00 -2.83 0.01", "C 1.23 -3.54 0.00", "C -1.23 -0.71 0.00", "C 0.00 -1.42 0.01"], "landing_from_above": ["W -0.61 -1.06 2.40", "C 0.00 1.42 0.01", "C 1.23 0.71 0.01", "C -1.23 3.55 -0.01", "C 0.00 2.84 -0.01", "C 2.46 -2.84 0.02", "C 1.24 -0.70 0.04", "C 2.46 -1.42 0.02", "C 2.46 1.42 -0.01", "C 3.68 0.71 0.00", "C 3.69 -0.71 0.00", "C -3.68 -3.55 0.00", "C -3.69 0.71 0.02", "C -1.23 -4.96 0.00", "C -2.46 -2.84 0.02", "C -1.23 -3.55 0.02", "C -3.69 -0.71 0.02", "C -2.47 -1.42 0.04", "C -2.46 1.42 0.02", "C -1.23 0.72 0.04", "C -2.46 2.84 0.00", "C 0.00 -2.85 0.04", "C 1.23 -3.55 0.02", "C -1.23 -0.70 0.09", "C 0.01 -1.42 0.09"], "top_of_the_path": ["W -0.85 -1.27 -0.10", "C 0.05 1.52 0.61", "C 1.29 0.80 0.64", "C -1.22 3.55 0.22", "C 0.03 2.89 0.34", "C 2.42 -2.83 0.11", "C 1.29 -0.63 0.86", "C 2.44 -1.42 0.40", "C 2.48 1.46 0.37", "C 3.69 0.71 0.28", "C 3.66 -0.72 0.27", "C -3.72 -3.58 -0.50", "C -3.66 0.67 -0.03", "C -1.24 -5.01 -0.50", "C -2.53 -2.87 -0.76", "C -1.22 -3.61 -0.71", "C -3.74 -0.72 -0.40", "C -2.64 -1.45 -0.86", "C -2.44 1.39 0.28", "C -1.19 0.81 0.72", "C -2.45 2.81 0.17", "C 0.04 -2.96 -0.56", "C 1.23 -3.59 -0.24", "C -1.03 -0.39 1.60", "C 0.20 -1.09 1.65"]}, "run_times": ["relaxation with r²SCAN+rVV10 in our DFT code (2 atoms): 4 s on 8 vCPUs (AMD EPYC).", "starting structures, relaxed by the learned potential PET-MAD-S 1.6 (72 atoms): 62 s on 4 vCPUs (AMD EPYC).", "r²SCAN+rVV10 relaxations in our DFT code, with searches for lower electronic states, 12 runs (72 to 73 atoms): 69 to 404 s each on 16 vCPUs (AMD EPYC).", "a search for resting places and paths, by the learned potential PET-MAD-S 1.6 (73 atoms): 606 s on 8 vCPUs (AMD EPYC).", "r²SCAN+rVV10 climbing elastic band in our DFT code, with a search for lower electronic states at its top, 3 runs (73 atoms): 356 to 1,802 s each on 16 vCPUs (AMD EPYC).", "single points in our DFT code, with searches for lower electronic states, by r²SCAN+rVV10, rev-vdW-DF2, RPBE, 5 runs (1 to 73 atoms): 28 to 421 s each on 16 vCPUs (AMD EPYC).", "HSE06+rVV10 single point in our DFT code, started from r²SCAN+rVV10's, with searches for lower electronic states, 3 runs (1 to 73 atoms): 19 to 30 s each on one H200.", "single points in our DFT code, with searches for lower electronic states, by r²SCAN+rVV10 (72 atoms): 126 s on 16 vCPUs (AMD EPYC).", "HSE06+rVV10 single point in our DFT code, started from r²SCAN+rVV10's, with searches for lower electronic states (72 atoms): 30 s on one H100.", "r²SCAN+rVV10 relaxation of the solid metal in our DFT code (1 atoms): 7 s on 8 vCPUs (AMD EPYC)."]}